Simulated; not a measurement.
{"formula": "PuICl2", "space_group": "Cmcm", "property": "relaxed structure and formation energy", "method": {"name": "r²SCAN+rVV10", "program": "dft", "known_error": "On compounds of Pa to Cm in our tests, with or without rVV10, it missed over 50 measured formation enthalpies by 0.07 to 0.08 eV per atom and 147 volumes by 2.2% on average."}, "notes": ["A learned potential took the relaxation's first steps, and DFT finished it. No distortion of lower symmetry was looked for, except any that an order of spins or orbitals brings, so the crystal may be unstable against one.", "The values with spin–orbit coupling rest on a further run, with no atom moved and the spins started along c. All the others leave it out. With Pa to Cm we haven't tested the coupling's effect on the formation energy against measurement, and it can differ much between functionals and between programs.", "The hull is built from a list of measured and predicted phases of these elements, in the same method. Most of those were relaxed by a learned potential and then loosely by DFT, which in a few left the potential's cell as it was.", "In our tests the cohesive energies of Th to Cm missed by up to 1 eV per atom.", "The density takes Pu's mass number as 244.", "The formation energy is relative to distorted δ-Pu (not its usual form, antiferromagnetic in r²SCAN+rVV10, unlike the real metal), solid I₂ and Cl₂ molecules.", "Our list of phases has no other structure of this formula, so none was compared.", "A partly filled 5f shell has several states in r²SCAN, and a calculation can end in one that is up to 0.1 eV per atom above the lowest, with another gap and another ranking of the magnetic orders.", "The moments on plutonium are the spins alone, without the orbital moment, which opposes the spin and is usually as large or larger. The real moments on plutonium, and their order, may be quite different, or they may vanish. With five 5f electrons plutonium's real moment is about 1 μB at most, and with six it is zero, so a larger spin here doesn't mean a larger real moment.", "Plutonium has no stable isotope, so this crystal is radioactive.", "r²SCAN+rVV10 can choose the wrong magnetic order, or give one to a crystal that really has none."], "caution": "Some of these results are doubtful; see the notes after them.", "structure": {"cell": {"a": 4.417, "b": 11.535, "c": 8.54}, "sites": [["Pu", "4c", 0, 0.2622, 0.25], ["I", "4c", 0, 0.5509, 0.25], ["Cl", "8f", 0, 0.16, 0.5626]], "relaxed_in": "r²SCAN+rVV10", "before_relaxation": {"source": "a calculated one from the Alexandria database", "space_group": "Cmcm", "cell": {"a": 4.041, "b": 14.891, "c": 8.73}, "sites": [["Pu", "4c", 0, 0.2358, 0.25], ["I", "4c", 0, 0.5773, 0.25], ["Cl", "8f", 0, 0.1742, 0.5731]]}}, "values": {"formation_energy_eV_per_atom": -2.136, "energy_above_hull_meV_per_atom": 12, "cohesive_energy_eV_per_atom": 4.08, "band_gap_eV": 0.63, "gap_is_direct": false, "least_direct_gap_eV": 0.72, "density_g_per_cm3": 6.75, "volume_Å3_per_atom": 27.2, "magnetic_order": "ferromagnetic", "kind_of_order_is_decided_in_this_method": true, "net_moment_μB_per_formula_unit": 5.0, "formation_energy_with_spin_orbit_eV_per_atom": -2.099, "band_gap_with_spin_orbit_eV": 0.62, "dimensions_of_bonding": 3, "is_polar": false, "nearest_neighbours_Å": {"Pu–Cl": 2.87, "Pu–I": 3.29}, "neighbours": {"Pu": "6 Cl (4 at 2.87 and 2 at 2.92 Å) and 3 I (2 at 3.29 and 1 at 3.33 Å)", "I": "3 Pu (2 at 3.29 and 1 at 3.33 Å)", "Cl": "3 Pu (2 at 2.87 and 1 at 2.92 Å)"}, "lowest_mixture_of_other_formulas": [{"formula": "PuCl3", "space_group": "P6_3/m", "share_of_atoms": 0.667, "formation_energy_eV_per_atom": -2.514, "structure_is_from": "the Materials Project"}, {"formula": "PuI3", "space_group": "Cmcm", "share_of_atoms": 0.333, "formation_energy_eV_per_atom": -1.414, "structure_is_from": "the Materials Project"}], "energy_above_that_mixture_meV_per_atom": 12}, "notes_on_the_results": {"notes": ["The crystal's relaxation moved far from the starting structure.", "Through its 3 I and 6 Cl, Pu shares faces with 2 Pu, edges with 4 Pu, and corners with 4 Pu.", "The crystal's strongest bonds, judged by their lengths, formed layers before its relaxation, and now form a three-dimensional network. A bond that joins them, Pu–I, has shortened from 5.09 to 3.33 Å.", "The band gap is indirect, from the zone-boundary point k = (0, 1, 0) to Γ. Both edges of the gap belong to the majority spin. The least direct gap within one spin lies at a point near k = (0, 0.67, 0). r²SCAN puts the filled 5f levels of plutonium too high and the empty ones too low, so the real gap may be much wider than r²SCAN's, as it was by 1.5 to 2 eV in our tests of three dioxides. Here k is in the reciprocal axes of the conventional cell.", "Spin–orbit coupling changes the gap by at most a third, and on average narrows the direct gaps by under a third of the least one, so the bands are taken not to be inverted by it.", "A run with spin–orbit coupling can settle in several states, so it was started both afresh and from the saved density of a run without the coupling. The start from the density gives the values with the coupling, since it ended 24 meV per Pu atom below the fresh start, which had a gap of 0.40 eV. These starts can't rule out a still lower state. Each run that read the density was on the DFT code, and its time includes a repeat of the run that saved it."]}, "run_times": {"relaxation_and_ground_state": ["The learned potential PET-OMat, first guess at the structure, which DFT may not use (8 atoms): 7 s on 4 vCPUs (AMD EPYC).", "r²SCAN+rVV10 single point, 12 runs (spin-polarised): from 61 s (16 atoms, 36 k-points, light settings) to 2.2 min (8 atoms, 40 k-points) on 4 vCPUs (Intel Xeon), summing to 16 min.", "r²SCAN+rVV10 single point, 14 runs (spin-polarised): from 17 s (16 atoms, 40 k-points, light settings) to 13 min (32 atoms, 24 k-points, light settings) on 16 vCPUs (Intel Xeon), summing to 31 min.", "r²SCAN+rVV10 relaxation, 2 runs (8 atoms, spin-polarised): 2.0 min (96 k-points, 8 steps) and 4.9 min (80 k-points, 16 steps) on 16 vCPUs (Intel Xeon).", "r²SCAN+rVV10 single point with band energies, 2 runs (8 atoms, 240 k-points, spin-polarised): 39 s (bands at 15 k-points) and 57 s (bands at 118 k-points) on 16 vCPUs (Intel Xeon).", "r²SCAN+rVV10 single point with band energies (8 atoms, 72 k-points, bands at 15 k-points, spin-polarised): 87 s on 4 vCPUs (Intel Xeon).", "r²SCAN+rVV10+SOC single point with band energies, 2 runs (8 atoms, 72 k-points): 2.5 min (bands at 15 k-points) and 6.8 min (with a search for the band edges over many further k-points) on 16 vCPUs (Intel Xeon).", "r²SCAN+rVV10+SOC single point with band energies, 2 runs (8 atoms, 72 k-points): 5.4 min (bands at 15 k-points) and 9.3 min (with a search for the band edges over many further k-points) on 4 vCPUs (Intel Xeon).", "Together these used 15 vCPU-hours."]}}